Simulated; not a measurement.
{"formula": "Mg3ZnO4", "space_group": "P4/mmm", "property": "point defect", "of": {"defect": "interstitial O"}, "method": {"name": "HSE06 supercell at one k-point, with the atoms held where r²SCAN left them after a search in PBEsol, and corrected for its size", "program": "VASP 6.6.1, with our DFT code for the band gap and the permittivities, and pydefect 0.10.1 for the correction", "known_error": "This sort of defect wasn't checked systematically, but donors' levels deeper than 0.1 eV were 0.3 eV from measured ones on average, and anion vacancies' 0.5 eV."}, "notes": ["Charges from 0 to −2 were calculated, in a supercell of 96 atoms whose images lie 10.3 Å apart. There, at one mean-value k-point, away from Γ, VASP relaxed nine defect structures with PBEsol, and then, with r²SCAN, the best at each charge that the defect held. A relaxation stops, often at its first step in the second functional, once it is predicted to gain under 4 meV more in the first or 8 meV in the second, and that gain is counted. One that runs out of steps may have up to 50 meV left. The size correction (after Kumagai and Oba) uses a static permittivity of 11.9 to 12.4 by axis.", "Only its likeliest places were calculated, so a lower one may have been missed. Only the nearest neighbours are listed, so longer bonds may be left out.", "The remaining notes are on the crystal's structure and ground state.", "The gap in r²SCAN is typically 20 to 30% too narrow, by our tests."], "caution": "Some of these results are doubtful; see the notes after them.", "structure": {"cell": {"a": 2.987, "c": 8.439}, "sites": [["Mg", "1a", 0, 0, 0], ["Mg", "2h", 0.5, 0.5, 0.2505], ["Zn", "1b", 0, 0, 0.5], ["O", "1c", 0.5, 0.5, 0], ["O", "1d", 0.5, 0.5, 0.5], ["O", "2g", 0, 0, 0.2476]], "relaxed_in": "r²SCAN", "starting_structure": "a calculated one from the Alexandria database"}, "values": {"host_band_gap_eV": 4.52, "stable_charges": [0, -2], "further_charges_may_be_stable": true, "transition_levels": [{"charges": "0/-2", "above_valence_band_eV": 3.68, "below_conduction_band_eV": 0.84}]}, "ground_state": {"method": "r²SCAN", "program": "our DFT code", "energy_above_hull_meV_per_atom": 24, "magnetic_order": "none"}, "notes_on_the_results": {"notes": ["VASP then ran HSE06 on three of the defect's structures and on the perfect cell, with the atoms held. Those are the states that were stable in r²SCAN or might become so, and the hybrid hasn't tested any other charge. The valence-band top is the perfect cell's highest level, moved by r²SCAN's step from its k-point to the true top, and the gap of 4.5 eV is HSE06's by our DFT code.", "As the Fermi level rises through the gap, the defect's charge goes from 0 to −2. (0/−2) lies 3.68 eV above the valence-band top and 0.84 eV below the conduction-band bottom. It takes more than one electron at once (negative U), and there the charge −1 lies 0.29 eV higher. No positive state was found to be stable in the gap.", "Counting from the valence-band top, the study from r²SCAN's energies, in the same gap, has (0/−2) at 3.66 eV.", "At a charge of −2, it has 2 Zn at 1.82 Å and 2 Mg at 1.88 Å. At a charge of 0, it has 1 O at 1.44 Å, and one O atom has moved 0.7 Å away from it.", "At a charge of 0, HSE06 leaves a force of 1.1 eV/Å, net of any in the perfect cell, on an atom, so that state might gain up to some tenths of an eV by relaxing.", "No run was made at a positive charge, since the search stops where PBEsol shows no level of the defect's own for more holes, so such a state isn't ruled out.", "HSE06 often makes so wide a gap too narrow, by a few tenths of an eV or, in the widest, by over 2 eV, so levels may lie further from one edge or both than is given, and one just inside the true gap may be missed.", "Another form of this crystal is 2 meV per atom lower, so this one may be unstable to a distortion that this supercell can't hold."]}, "run_times": {"this_property": ["Our DFT code, r²SCAN single point (8 atoms, 128 k-points): 5 s on 4 vCPUs (AMD EPYC).", "Our DFT code, HSE06 single point with band energies (8 atoms, 147 k-points, bands at 3 k-points): 23 s on 16 vCPUs (AMD EPYC).", "Our DFT code, r²SCAN single point with band energies (8 atoms, 288 k-points, bands at 4 k-points): 7 s on 4 vCPUs (AMD EPYC).", "Our DFT code, r²SCAN DFPT Γ-point phonons, permittivity and Born charges with their ground state (8 atoms, 128 k-points, further k-points of its own for the field's response): 21 s on 4 vCPUs (AMD EPYC).", "pydefect, finite-size charge corrections, 8 runs: 2 to 3 s each on 4 vCPUs, summing to 20 s.", "Its runs, timed or not, include those on the perfect crystal, and the semilocal search for the defect's structures."]}}